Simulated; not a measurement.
{"what": "Modifying a surface, as before an etch: added S, on bare Mo(110)", "coverage": "6 S atoms in the cell, which is 7.2 per nm², or 1/2 for each (1×1) cell of the unreconstructed face", "series": "The coverage changes, through 1, 3, 4, 6, 9 and 12 in the cell.", "method": "Plane-wave PAW DFT in our DFT code, with a smooth cutoff centred on 570 eV, a shifted 4×4 mesh, a dipole correction, and Gaussian smearing of 0.2 eV, extrapolated to zero. Slabs and gases were relaxed in r²SCAN+rVV10. RPBE and rev-vdW-DF2 are single points on the r²SCAN+rVV10 structures and lattice, and of those only rev-vdW-DF2 has dispersion. The cell keeps the untreated lattice, so a modified layer can be strained. Energies have no zero-point, thermal or spin–orbit terms, and none is a barrier. Each slab's energy had a search for lower electronic states, spin-polarised ones included. Each gas is the lowest of a few shapes, in each functional's own lowest spin, which needn't be the measured ground state.", "starting_surface": "Mo₆₀, over 83.9 Å². The slab was cut from the bulk crystal, with 5 atomic layers. The lowest 2 are held at the bulk's places.", "search": "Basin hopping with short anneals, on the learned potentials PET-MAD-XS and PET-MAD-S (1.6), which have no spin, tried 11,731 structures, with the added atoms on the surface, in its bonds and beneath it. The lowest structures at a lower coverage (repeated at other sites) were also tried here, first on a learned potential. The surface's own atoms could move, but none was added or lost. A structure didn't count if a molecule had come off, if two like added atoms had bonded, if one lay among the held atoms, or if it stood over 6 Å above the starting top. DFT calculated 16 of them and relaxed 4, with PET-MAD-S choosing the optimiser's steps. DFT ranked them without spin, apart from the few that had a search for lower states. The lowest in this cell needn't be the real surface's form, nor one that it can reach.", "known_errors": "This kind's check against measurements passed for structures, and missed for energies and levels. In r²SCAN+rVV10, 25 bond lengths of adatoms on metals, Si and Ge were off by a mean 1.3% (0.03 Å), and the commonest site was right in all 30 layers, though for I on Ni(100) the lowest structure was a rebuilt one, and not the measured overlayer. It overbound H, O, Cl and I on metals by a mean 12% of the bond to the free atom (0.41 eV in 14 cases, against a mark of 8%), and by 28% in the four with a halogen. On those 14, rev-vdW-DF2 erred by 12% and RPBE by 5%. They take the lowest calculated coverage, which can be below the measured one. In r²SCAN+rVV10, eight changes of a work function, ionisation energy or electron affinity were off by a mean 38% (0.51 eV, against a mark of 25%), and 11 of 12 measured signs were right. The largest error was 87% (2.6 eV), for O on diamond, where the search found a rebuilt layer that the real surface needn't have. Against nine measured enthalpies of reactions among main-group gases, the bare electronic energies were off by a mean 2% (0.16 eV) in r²SCAN+rVV10, 8% in RPBE, 5% in rev-vdW-DF2 and 2% in HSE06. Against four of tungsten's fluorides, which also lack spin–orbit coupling, r²SCAN+rVV10 overbound by a mean 7% (0.9 eV). Removal energies haven't been checked against measurements, and aren't etch rates. They can jump by several eV between coverages, with how well the hole heals. Of about 1,600 whose remaining atoms another calculation also reached, a fifth were over 10% lower with the rest in its lowest known form. RPBE's removal energies can be far below the others'. In one test each on Si, TiN and HfO₂, relaxing the slabs in RPBE at its own volume raised them by 1, 5 and 19% (up to 0.65 eV), which closed under a fifth of that difference. A second search, twice as hard and from another seed, ended over 0.05 eV a cell above or below the first in 3 of 78 plain overlayers, and in 33 of 76 rebuilt layers. Those 33 differed by a median 3% of the mean reaction energy (0.04 eV), and four by over 10%. On the same structures and one k-point, VASP differed from our DFT code by a mean 0.7% in both 173 reaction energies (0.01 eV) and 100 removal energies (0.03 eV). We relaxed two coverages of F on this face again in r²SCAN+rVV10, on a slab with two more free layers. That moved their mean energies from F₂ by under 1%, and their changes of the work function by at most 0.07 eV (3%).", "lowest_structure_in_r²SCAN+rVV10": "The added atoms lie on the surface, and break none of its back bonds.", "reaction_energies_eV (negative is downhill)": [{"reaction": "1/2 S₂(g) → S(surface)", "mean_from_the_starting_surface": {"r²SCAN+rVV10": -3.82, "RPBE": -3.12, "rev-vdW-DF2": -3.63}, "methods_on_its_sign": "they agree", "mean_from_4_to_6_in_the_cell": {"r²SCAN+rVV10": -3.48, "RPBE": -2.76, "rev-vdW-DF2": -3.33}}, {"reaction": "S(g) → S(surface)", "mean_from_the_starting_surface": {"r²SCAN+rVV10": -6.25, "RPBE": -5.46, "rev-vdW-DF2": -6.09}, "methods_on_its_sign": "they agree"}, {"reaction": "H₂S(g) → S(surface) + H₂(g)", "mean_from_the_starting_surface": {"r²SCAN+rVV10": -3.0, "RPBE": -2.35, "rev-vdW-DF2": -2.86}, "methods_on_its_sign": "they agree"}], "taking_off_an_atom": {"about": "The energy to take one atom of the surface into the gas, alone or with ligands from within 5 Å. PET-MAD-S ranked up to 12 unlike atoms that have enough within that reach, mostly with only their own and the nearest others, and DFT relaxed what the easiest of those left behind. That had no further search, so each value is an upper bound on its reaction's energy in this cell. A lone atom was taken from a modified site. Bonds and moves are net changes, since a like atom can drop into the hole. Only these products were tried.", "from_this_surface": [{"leaves_as": "Mo(g)", "its_unpaired_electrons_in_r²SCAN+rVV10": 6, "energy_eV": {"r²SCAN+rVV10": 7.11, "RPBE": 6.45, "rev-vdW-DF2": 7.81}, "methods_on_the_sign": "they agree", "bonds_cut": {"Mo–Mo": 6, "Mo–S": 1}, "net_bonds_gained_by_the_rest": {"Mo–S": 1}, "atoms_tried": 2, "largest_move_of_the_rest_Å": 1.02}], "from_the_starting_surface": [{"leaves_as": "Mo(g)", "its_unpaired_electrons_in_r²SCAN+rVV10": 6, "energy_eV": {"r²SCAN+rVV10": 7.62, "RPBE": 7.07, "rev-vdW-DF2": 8.24}, "methods_on_the_sign": "they agree", "bonds_cut": {"Mo–Mo": 6}, "atoms_tried": 1, "largest_move_of_the_rest_Å": 0.08}]}, "the_modified_layer": {"about": "All in r²SCAN+rVV10, as means over each group. For the surface's own atoms, two numbers are the values before and after the modification. Bonds are judged by distance. A back bond joins two of the starting surface's atoms, other than H and terminal groups, and counts as broken once it's 25% longer or another atom has gone into it. ICOHP (more negative for a stronger covalent bond, and not a bond energy) and the bond order ICOBI come from our DFT code's own, still provisional projection, and compare only between bonds of the same elements. Bader's charges are left out where their basins are in doubt. Löwdin's depend on the projection, and show only trends.", "added_atoms": [{"atoms": "6 S, bonded to 3 Mo", "height_over_those_Å": 1.73, "Bader_charge_e": -0.78, "Löwdin_charge_e": -0.25, "S–Mo": {"length_Å": 2.416, "range_Å": [2.38, 2.49], "ICOHP_eV": -3.21, "ICOBI": 0.55}}], "lowest_and_highest_added_atom_over_the_starting_top_Å": [1.8, 1.81], "mean_distance_to_the_nearest_like_added_atom_Å": {"S": 3.21}, "the_surface's_atoms": [{"atoms": "6 Mo, bonded to 1 S of the added atoms", "rise_Å": 0.09, "Bader_charge_e": [-0.07, 0.29], "change_of_Löwdin_charge_e": 0.16, "back_bonds_an_atom": {"before": 6.0, "kept": 6.0}, "kept_back_bonds": {"to": "Mo", "length_Å": [2.695, 2.708], "ICOHP_eV": [-2.27, -2.07], "ICOBI": [0.627, 0.552]}}, {"atoms": "6 Mo, bonded to 2 S of the added atoms", "rise_Å": 0.07, "Bader_charge_e": [-0.07, 0.4], "change_of_Löwdin_charge_e": 0.19, "back_bonds_an_atom": {"before": 6.0, "kept": 6.0}, "kept_back_bonds": {"to": "Mo", "length_Å": [2.695, 2.73], "ICOHP_eV": [-2.27, -1.96], "ICOBI": [0.627, 0.495]}}], "broken_back_bonds_in_the_cell": 0}, "levels_eV": {"work_function_before_and_after": {"r²SCAN+rVV10": [4.66, 5.17], "RPBE": [4.38, 4.93], "rev-vdW-DF2": [4.78, 5.23]}, "its_change": {"r²SCAN+rVV10": 0.51, "RPBE": 0.55, "rev-vdW-DF2": 0.45}}, "other_structures": {"others_that_r²SCAN+rVV10_relaxed_to_within_0.01_to_0.2_eV_a_cell": 1}, "structure": {"about": "Relaxed in r²SCAN+rVV10, in Cartesian Å, and without its 36 deepest atoms.", "cell": [[10.428, 0.0, 0.0], [-3.792, 8.044, 0.0], [0.0, 0.0, 28.0]], "added": ["S 3.12 4.39 12.61", "S 5.02 0.35 12.61", "S 7.90 1.73 12.61", "S 6.00 5.75 12.61", "S 0.70 2.21 12.60", "S -1.20 6.23 12.60"], "others": ["Mo 4.27 2.01 10.90", "Mo 2.37 6.03 10.90", "Mo 7.11 3.35 10.90", "Mo 5.21 7.37 10.90", "Mo 4.74 4.68 10.88", "Mo 6.64 0.66 10.88", "Mo 1.43 0.66 10.88", "Mo -0.47 4.68 10.88", "Mo -0.94 2.00 10.87", "Mo -2.84 6.02 10.87", "Mo 1.90 3.34 10.87", "Mo 0.00 7.36 10.86", "Mo 5.69 2.68 8.73", "Mo 3.79 6.70 8.73", "Mo 2.85 1.34 8.72", "Mo 0.95 5.36 8.72", "Mo 6.63 8.04 8.72", "Mo 8.53 4.02 8.72", "Mo 3.31 4.03 8.63", "Mo 6.16 5.37 8.62", "Mo 5.21 0.01 8.62", "Mo 8.05 1.35 8.62", "Mo 0.49 2.65 8.61", "Mo -1.41 6.68 8.61"]}, "run_times": ["r²SCAN+rVV10 relaxation of the starting surface in our DFT code, with other functionals' single points (60 atoms): 2,404 s on 16 vCPUs (AMD EPYC).", "r²SCAN+rVV10 relaxations of a gas in our DFT code, with other functionals' single points, 5 runs (1 to 3 atoms): 29 to 924 s each on 8 vCPUs (AMD EPYC).", "relaxations with the treatment undone, on the learned potential PET-MAD-S (1.6): 30 s on 32 vCPUs (Intel Xeon).", "r²SCAN+rVV10 relaxations of the surfaces that products leave behind, in our DFT code, with other functionals' single points, 2 runs (59 to 65 atoms): 1,392 to 1,496 s each on 32 vCPUs (AMD EPYC, Intel Xeon).", "basin hopping on the learned potentials PET-MAD-XS and PET-MAD-S (1.6), 2 runs (66 atoms): 542 to 754 s each on 16 vCPUs (AMD EPYC, Intel Xeon).", "r²SCAN+rVV10 relaxations of a coverage's candidates in our DFT code, with other functionals' single points (66 atoms): 2,829 s on 32 vCPUs (Intel Xeon).", "relaxations with a learned potential, and not DFT (66 atoms): 1 s on one shared H100."]}